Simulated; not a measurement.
{"formula": "BeSe", "space_group": "P4_2/mnm", "property": "elastic stiffness", "method": {"name": "r²SCAN, from the stresses under strains of about 1% with the atoms relaxed, at 0 K", "program": "dft", "known_error": "In our tests of r²SCAN on semiconductors and insulators without moments, the bulk modulus was typically 6% from the measured one (167 crystals), and the shear modulus 4%, mostly too high (57)."}, "notes": ["The constants are the independent ones, in Voigt's notation, with x along a and y in the plane of a and b.", "The first three moduli are a polycrystal's, as Hill's means of Reuss's and Voigt's bounds, and they give the sound speeds and the Debye temperature. The hydrostatic bulk modulus is a single crystal's, in the limit of zero pressure. The minimum conductivity is Cahill's estimate of what vibrations alone would carry in the same solid fully disordered, at high temperature, and isn't the crystal's.", "An elastically stable crystal can still have unstable vibrations.", "The remaining notes are on the crystal's structure and ground state.", "The gap in r²SCAN is typically 20 to 30% too narrow, by our tests."], "structure": {"cell": {"a": 6.267, "c": 3.666}, "sites": [["Be", "4f", 0.1691, 0.1691, 0], ["Se", "4g", 0.191, 0.809, 0]], "relaxed_in": "r²SCAN", "starting_structure": "a calculated one from the Alexandria database"}, "values": {"bulk_modulus_GPa": 73.1, "shear_modulus_GPa": 38.7, "young_modulus_GPa": 98.6, "poisson_ratio": 0.28, "elastically_stable": true, "elastic_constants_GPa": {"C11": 107, "C12": 57.8, "C13": 42.4, "C33": 163, "C44": 46.4, "C66": 30.5}, "density_g_per_cm3": 4.06, "hydrostatic_bulk_modulus_GPa": 72.5, "bulk_modulus_bounds_GPa": [72.5, 73.6], "shear_modulus_bounds_GPa": [37.0, 40.3], "universal_anisotropy_index": 0.46, "bulk_over_shear_modulus": 1.89, "young_moduli_along_x_y_z_GPa": [73.7, 73.7, 141], "linear_compressibilities_along_x_y_z_per_TPa": [5.17, 5.17, 3.46], "longitudinal_sound_speed_km_per_s": 5.54, "transverse_sound_speed_km_per_s": 3.09, "mean_sound_speed_km_per_s": 3.44, "debye_temperature_K": 390, "minimum_lattice_thermal_conductivity_W_per_m_K": 0.95}, "measured": ["Measured on BeSe (zincblende, F-43m): bulk modulus 92 GPa.", "Measured on BeSe (zinc blende (B3), F-43m): bulk modulus 92.2 GPa (powder, 300 K).", "Measured on BeSe (F-43m): bulk modulus 92.2 GPa.", "Measured on BeSe (zincblende, F-43m): density 4.32 g/cm³ (calculated (X-ray) density).", "Measured on BeSe (sphalerite, F-43m): density 4.315 g/cm³."], "ground_state": {"method": "r²SCAN", "program": "dft", "energy_above_hull_meV_per_atom": 62, "magnetic_order": "none"}, "notes_on_the_results": {"notes": ["The remaining notes are on the crystal's structure and ground state.", "The crystal lies 62 meV per atom above another structure of this formula, one from the Materials Project in space group F-43m."]}, "run_times": {"this_property": ["r²SCAN relaxation in a fixed cell for the elastic constants, 2 runs (8 atoms, 128 k-points, 4 steps): 8 to 9 s each on 16 vCPUs (AMD EPYC).", "r²SCAN relaxation in a fixed cell for the elastic constants, 3 runs (8 atoms, 128 k-points): from 8 s (1 step) to 18 s (4 steps) on 4 vCPUs (AMD EPYC), summing to 42 s.", "Together these used 7.3 vCPU-minutes."]}}